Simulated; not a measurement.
{"formula": "Ni6RhZn", "space_group": "Fmmm", "property": "relaxed structure and formation energy", "method": {"name": "r²SCAN", "program": "dft", "known_error": "On magnetic metals in our tests, it missed measured formation enthalpies by 0.08 eV per atom and volumes by 2% on average. Its competing phases and elements may have used any of our builds. Put on one zero, their energies agreed within 0.13 meV per atom in nine of ten, but about one magnetic run in fifty ended in another state."}, "notes": ["A learned potential took the relaxation's first steps, and DFT finished it. No distortion of lower symmetry was looked for, except any that an order of spins or orbitals brings, so the crystal may be unstable against one.", "The hull is built from a list of measured and predicted phases of these elements, in the same method. Most of those were relaxed by a learned potential and then loosely by DFT, which in a few left the potential's cell as it was.", "In our tests the cohesive energies of 22 transition metals missed by 0.4 eV per atom on average, and a compound carries its elements' errors in proportion.", "The states at the Fermi level are averaged over about 0.1 eV.", "A label such as Ni1 counts that element's sites, in the structure's order.", "The formation energy is relative to ferromagnetic fcc Ni, fcc Rh and hcp Zn.", "Our list of phases has no other structure of this formula, so none was compared.", "r²SCAN can give a metal moments that are too large, or that the real one lacks, and can choose the wrong order."], "structure": {"cell": {"a": 5.034, "b": 7.088, "c": 10.124}, "sites": [["Ni", "8i", 0, 0, 0.2491], ["Ni", "16j", 0.25, 0.25, 0.1313], ["Rh", "4a", 0, 0, 0], ["Zn", "4b", 0, 0, 0.5]], "relaxed_in": "r²SCAN", "before_relaxation": {"source": "a calculated one from the Alexandria database", "space_group": "Fmmm", "cell": {"a": 5.103, "b": 7.165, "c": 10.231}, "sites": [["Ni", "8i", 0, 0, 0.2487], ["Ni", "16j", 0.25, 0.25, 0.1305], ["Rh", "4a", 0, 0, 0], ["Zn", "4b", 0, 0, 0.5]]}}, "values": {"formation_energy_eV_per_atom": -0.053, "energy_above_hull_meV_per_atom": 56, "cohesive_energy_eV_per_atom": 4.41, "band_gap_eV": 0.0, "states_at_fermi_level_per_eV_per_atom": 0.83, "unenhanced_sommerfeld_coefficient_mJ_per_K2_per_mol_of_atoms": 1.96, "density_g_per_cm3": 9.57, "volume_Å3_per_atom": 11.29, "magnetic_order": "ferromagnetic", "kind_of_order_is_decided_in_this_method": true, "net_moment_μB_per_formula_unit": 4.56, "dimensions_of_bonding": 3, "is_polar": false, "nearest_neighbours_Å": {"Ni–Ni": 2.4, "Rh–Zn": 2.52}, "neighbours": {"Ni1": "10 Ni (4 at 2.48, 4 at 2.49 and 2 at 2.52 Å), 1 Rh at 2.52 Å and 1 Zn at 2.54 Å [cuboctahedron]", "Ni2": "8 Ni at 2.40 to 2.66 Å, 2 Rh at 2.55 Å and 2 Zn at 2.55 Å [cuboctahedron]", "Rh": "2 Zn at 2.52 Å and 10 Ni (2 at 2.52 and 8 at 2.55 Å) [cuboctahedron]", "Zn": "2 Rh at 2.52 Å and 10 Ni (2 at 2.54 and 8 at 2.55 Å) [cuboctahedron]"}, "lowest_mixture_of_other_formulas": [{"formula": "Ni", "share_of_atoms": 0.75}, {"formula": "RhZn", "space_group": "Pm-3m", "share_of_atoms": 0.25, "formation_energy_eV_per_atom": -0.436, "structure_is_from": "the Materials Project"}], "energy_above_that_mixture_meV_per_atom": 56}, "run_times": {"relaxation_and_ground_state": ["The learned potential PET-OMat, first guess at the structure, which DFT may not use (8 atoms): 7 s on 4 vCPUs (AMD EPYC).", "r²SCAN single point, 10 runs (8 atoms): from 10 s (384 k-points, light settings) to 58 s (384 k-points, spin-polarised, light settings) on 4 vCPUs (Intel Xeon), summing to 5.3 min.", "r²SCAN single point, 21 runs (spin-polarised): from 12 s to 33 s (both of those: 16 atoms, 192 k-points, light settings) on 16 vCPUs (Intel Xeon), summing to 7.6 min.", "r²SCAN relaxation, 3 runs (spin-polarised): from 27 s (8 atoms, 432 k-points, 6 steps) to 39 s (16 atoms, 216 k-points, 5 steps) on 16 vCPUs (Intel Xeon), summing to 99 s.", "r²SCAN single point with band energies (8 atoms, 1,024 k-points, bands at 408 k-points, spin-polarised): 44 s on 16 vCPUs (Intel Xeon).", "Together these used 3.0 vCPU-hours."]}}